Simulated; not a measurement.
{"reaction": "Te(NEt2)2 → Te(NHEt)(NEt2) + C2H4", "what": "Loss of an alkene from NEt2 in bis(diethylamido)tellurium, in the gas", "ligands": {"NEt2": "diethylamido", "NHEt": "ethylamido"}, "about": "Each species is calculated as one uncharged molecule in vacuum, in its lowest form found, whatever its form in a real solid, liquid or vapour. Molecules are chosen to fill series, and some have never been made.", "series": ["Loss of an alkene from NEt2 in M(NEt2)2, in the gas", "Loss of an alkene from X in TeX2, in the gas"], "method": {"program": "The DFT code, in Gaussian basis sets, with all electrons and scalar relativity (X2C).", "structures": "Shapes, conformers and spins were searched with the learned potential OrbMol-v2. The lowest few of each spin were then relaxed in PBE0-D3(BJ), which also gave the harmonic vibrations. That used x2c-TZVPPall on C and H, and the energies' basis on other atoms.", "energies": "Single points on those structures, each with a search for lower electronic states, in x2c-TZVPPall (quadruple zeta from K on) with added diffuse functions, and with no counterpoise correction. Open shells are unrestricted, and so is a singlet where that lowers it. Each species has the spin that is lowest in ωB97M-V, which is the main method. ωB97M(2) is a double hybrid.", "CCSD(T)": "On restricted Hartree–Fock orbitals, in x2c-TZVPPall, plus MP2's change on going to x2c-QZVPPall with added diffuse functions. Hf to Hg instead have cc-pwCVTZ-PP and cc-pwCVQZ-PP, with core potentials. The valence is correlated, with any shells just under it, and the rest is frozen. It isn't extrapolated to a complete basis.", "thermal_terms": "An ideal gas at 1 bar, of rigid rotors with PBE0-D3(BJ)'s unscaled harmonic vibrations. The entropy of modes under about 100 cm⁻¹ is damped by Grimme's formula. Only one conformer counts, so entropies and free energies of floppy molecules are rough. All the methods share these terms, and the spin–orbit shift.", "charges_and_bond_orders": "Intrinsic charges and spin populations come from the DFT code's own form of intrinsic atomic orbitals, and bond orders are Wiberg–Mayer indices in similar orbitals.", "spin_orbit_coupling": "Its shift is that of self-consistent two-component PBE0, in a triple-zeta basis with spin–orbit core potentials on heavy atoms. A light degenerate radical has its first-order lowering instead, and a free F, Cl or Br atom has its hydride's shift plus that lowering (an atom's from the DFT code's built-in PBE atom)."}, "check_against_measurements": "This kind of step is unchecked, as the check had no such case. On 16 measured enthalpies of reductive elimination (of H2, CH4, SiH4 or a halogen, mostly from groups 13 and 14), ωB97M-V is off by a mean of 11 kJ/mol (3.7%), and passes the marks that were set beforehand.", "check_of_the_search": "Of 139 random reactions that were searched again, with 2.5 times the effort and other random starts, 0 of 263 species and 2 of 32 saddles came out over 4 kJ/mol lower. The largest fall in a barrier was 41 kJ/mol (13%). The reaction enthalpies moved by a mean of 0.1 kJ/mol (0.04%). That leaves out 1 whose repeat hadn't ended.", "products_less_reactants": {"enthalpy_at_298_K_kJ_per_mol": {"ωB97M-V": 74.9, "PBE0-D3(BJ)": 87.3, "r²SCAN-D4": 78.8, "ωB97M(2)": 78.4, "CCSD(T)": 74.8}, "agreement": "The 5 values agree on its sign. They span 12 kJ/mol, or 17% of ωB97M-V's.", "its_parts_kJ_per_mol": {"ωB97M-V electronic energy": 84.1, "spin–orbit shift": 0.3, "PBE0-D3(BJ) zero-point energy": -12.9, "heating to 298 K": 3.4}, "PBE0-D3(BJ)_entropy_at_298_K_J_per_mol_K": 172, "ωB97M-V_Gibbs_energy_at_1_bar_kJ_per_mol": {"298 K": 24, "500 K": -12, "700 K": -47}, "D3(BJ)_dispersion's_part_of_PBE0's_value_kJ_per_mol": 15.5}, "barrier": {"path": "One step, in the reactant's spin, in which a hydrogen moves from the alkyl group's second carbon to the ligand's donor atom, whose bond to that group breaks. No other mechanism was searched, and one may be faster.", "search": "It's the lowest found in 48 tries with the learned potential OrbMol-v2, refined in PBE0-D3(BJ). Only the potential's own saddle, which lies close by, was followed downhill to both sides.", "check_against_measurements": "This kind of step is unchecked, as the check had no such case. A check on 9 measured activation energies (of β-hydride elimination from alkyls of B, Al and Ga, and of the decay of SiH4, Si2H6 and GeH4) missed its marks, as only 5 gave a saddle in PBE0. With ωB97M-V added for such saddles, 9 of the same cases give one, and ωB97M-V is off by a mean of 10 kJ/mol (6.3%), and most on Si2H6, whose saddle lies under its products. Its changes between like molecules are 83% off, and too few are clear for a verdict.", "from_the_separate_reactants_to_the_saddle_without_tunnelling": {"enthalpy_at_298_K_kJ_per_mol": {"ωB97M-V": 265.6, "PBE0-D3(BJ)": 247.7, "r²SCAN-D4": 233.3, "ωB97M(2)": 263.4, "CCSD(T)": 256.6}, "agreement": "The 5 values agree on its sign. They span 32 kJ/mol, or 12% of ωB97M-V's.", "its_parts_kJ_per_mol": {"ωB97M-V electronic energy": 281.7, "spin–orbit shift": -0.7, "PBE0-D3(BJ) zero-point energy": -14.7, "heating to 298 K": -0.7}, "PBE0-D3(BJ)_entropy_at_298_K_J_per_mol_K": -5, "ωB97M-V_Gibbs_energy_at_1_bar_kJ_per_mol": {"298 K": 267, "500 K": 268, "700 K": 268}, "D3(BJ)_dispersion's_part_of_PBE0's_value_kJ_per_mol": -4.0}, "saddle_in_PBE0-D3(BJ)": {"imaginary_wavenumber_cm⁻¹": 1155, "breaking": [{"bond": "C–H", "length_Å": 1.677, "order": 0.28}, {"bond": "N–C", "length_Å": 1.547, "order": 0.87}], "forming": [{"bond": "N–H", "length_Å": 1.155, "order": 0.58}], "moving_hydrogen's_intrinsic_charge_e": 0.27, "centre's_intrinsic_charge_e": 0.48, "atoms_Å": "Te 0.000 0.000 0.000; C 2.699 -2.316 0.625; C 1.945 -1.487 1.650; N 1.557 -0.146 1.229; C 2.677 0.769 1.052; C 2.285 2.227 1.120; H 3.580 -1.795 0.246; H 2.058 -2.557 -0.226; H 3.028 -3.257 1.070; H 1.041 -2.015 1.959; H 2.562 -1.365 2.548; H 3.380 0.551 1.865; H 3.216 0.572 0.112; H 1.776 2.450 2.059; H 3.176 2.853 1.047; H 1.616 2.502 0.302; C 3.049 0.599 -2.784; C 1.612 0.925 -2.622; N 1.177 -0.315 -1.805; C 0.633 -1.388 -2.666; C -0.763 -1.129 -3.190; H 3.754 1.286 -2.325; H 3.364 0.267 -3.769; H 2.317 -0.494 -1.743; H 1.386 1.800 -2.012; H 1.012 0.971 -3.532; H 1.340 -1.505 -3.493; H 0.650 -2.312 -2.086; H -1.064 -1.938 -3.859; H -0.823 -0.194 -3.748; H -1.492 -1.088 -2.376"}}, "rates": {"method": "Transition-state theory for this one path, with no tunnelling or recrossing. It's capped where the step or its reverse would outrun the collisions of hard spheres 5 Å across. It's the forward rate alone, in the high-pressure limit, so a small molecule at a reactor's pressure can be far slower, and a surface far faster. The rates aren't checked against measurements, and an error of 10 kJ/mol changes one 8-fold at 300 °C. The methods share their entropies, whose error can be tenfold too, and isn't in the spread.", "200 °C": {"log10_of_the_rate_per_s": {"ωB97M-V": -16.6, "PBE0-D3(BJ)": -14.6, "r²SCAN-D4": -13.0, "ωB97M(2)": -16.3, "CCSD(T)": -15.6}, "spread_across_methods_in_powers_of_ten": 3.6, "in_ωB97M-V": {"set_by": "the saddle", "ΔH_kJ_per_mol": 266, "log10_of_the_prefactor_of_exp(−ΔH/RT)_per_s": 12.8}}, "300 °C": {"log10_of_the_rate_per_s": {"ωB97M-V": -11.3, "PBE0-D3(BJ)": -9.7, "r²SCAN-D4": -8.4, "ωB97M(2)": -11.1, "CCSD(T)": -10.5}, "spread_across_methods_in_powers_of_ten": 2.9, "in_ωB97M-V": {"set_by": "the saddle", "ΔH_kJ_per_mol": 266, "log10_of_the_prefactor_of_exp(−ΔH/RT)_per_s": 12.9}}, "400 °C": {"log10_of_the_rate_per_s": {"ωB97M-V": -7.7, "PBE0-D3(BJ)": -6.3, "r²SCAN-D4": -5.2, "ωB97M(2)": -7.5, "CCSD(T)": -7.0}, "spread_across_methods_in_powers_of_ten": 2.5, "in_ωB97M-V": {"set_by": "the saddle", "ΔH_kJ_per_mol": 266, "log10_of_the_prefactor_of_exp(−ΔH/RT)_per_s": 13.0}}}, "species": [{"species": "Te(NEt2)2", "name": "bis(diethylamido)tellurium", "formula": "C8H20N2Te", "spin": "singlet", "starts_relaxed": {"by the learned potential": 68, "by DFT, until clearly higher": 2}, "in_PBE0-D3(BJ)": {"bonds_to_the_centre": [{"ligand": "NEt2", "count": 2, "distances_Å": {"Te–N": 2.021}, "bond_order": 0.9, "relaxed_force_constant_N_per_m": 229, "ligand's_intrinsic_charge_e": -0.28}], "angles_degrees": {"N–Te–N": [99]}, "centre's_charge_e": {"intrinsic": 0.57, "Bader": 0.88}, "dipole_moment_D": 1.24, "highest_filled_level_eV": -5.82, "orbital_gap_eV": 5.32, "zero_point_energy_kJ_per_mol": 728.3, "entropy_at_298_K_J_per_mol_K": 523, "strongest_harmonic_infrared_bands_[cm⁻¹,km/mol]": [[1398, 62], [2977, 114], [3041, 84], [3050, 59], [3128, 153]], "atoms_Å": "Te 0.000 0.000 0.000; C 0.473 -2.705 1.986; C 1.665 -1.881 1.551; N 1.377 -0.458 1.407; C 2.593 0.347 1.409; C 2.344 1.814 1.683; H -0.319 -2.702 1.236; H 0.056 -2.313 2.915; H 0.779 -3.740 2.151; H 2.443 -1.962 2.319; H 2.102 -2.299 0.631; H 3.226 -0.053 2.209; H 3.166 0.225 0.479; H 1.825 1.942 2.634; H 3.293 2.352 1.728; H 1.734 2.271 0.902; C 2.452 1.064 -2.221; C 1.370 0.113 -2.679; N 0.915 -0.785 -1.626; C 0.363 -2.038 -2.117; C -0.941 -1.924 -2.889; H 2.092 1.703 -1.412; H 2.763 1.710 -3.044; H 3.323 0.514 -1.862; H 0.549 0.684 -3.135; H 1.772 -0.523 -3.478; H 1.125 -2.505 -2.754; H 0.222 -2.703 -1.262; H -1.279 -2.906 -3.228; H -0.832 -1.287 -3.769; H -1.724 -1.500 -2.255"}}, {"species": "Te(NHEt)(NEt2)", "name": "(diethylamido)(ethylamido)tellurium", "formula": "C6H16N2Te", "spin": "singlet", "starts_relaxed": {"by the learned potential": 40, "by DFT, until clearly higher": 3}, "in_PBE0-D3(BJ)": {"bonds_to_the_centre": [{"ligand": "NHEt", "count": 1, "distances_Å": {"Te–N": 2.004}, "bond_order": 0.9, "relaxed_force_constant_N_per_m": 254, "ligand's_intrinsic_charge_e": -0.3}, {"ligand": "NEt2", "count": 1, "distances_Å": {"Te–N": 1.999}, "bond_order": 0.89, "relaxed_force_constant_N_per_m": 273, "ligand's_intrinsic_charge_e": -0.3}], "angles_degrees": {"N–Te–N": [110]}, "centre's_charge_e": {"intrinsic": 0.6, "Bader": 0.92}, "dipole_moment_D": 1.69, "highest_filled_level_eV": -5.92, "orbital_gap_eV": 5.55, "zero_point_energy_kJ_per_mol": 581.2, "entropy_at_298_K_J_per_mol_K": 476, "strongest_harmonic_infrared_bands_[cm⁻¹,km/mol]": [[467, 102], [1143, 67], [3018, 62], [3048, 76], [3118, 62]], "atoms_Å": "Te 0.000 0.000 0.000; C -3.205 -0.052 2.003; C -2.518 1.108 1.305; N -1.070 1.068 1.315; H -2.957 -0.999 1.521; H -2.896 -0.118 3.049; H -4.291 0.068 1.981; H -2.835 2.051 1.768; H -2.837 1.154 0.260; H -0.677 1.084 2.244; C -1.021 -3.940 -0.840; C -1.376 -2.684 -0.061; N -0.207 -1.949 0.389; C 0.519 -2.535 1.501; C -0.148 -2.378 2.859; H -0.454 -4.649 -0.234; H -0.422 -3.688 -1.716; H -1.929 -4.447 -1.174; H -2.026 -2.951 0.785; H -1.965 -2.022 -0.699; H 0.673 -3.600 1.293; H 1.513 -2.083 1.531; H -1.152 -2.806 2.869; H -0.232 -1.323 3.126; H 0.435 -2.880 3.634"}}, {"species": "C2H4", "name": "ethylene", "formula": "C2H4", "smiles": "C=C", "spin": "singlet"}], "run_times": ["search over shapes, conformers and spins, with the learned potential OrbMol-v2, 3 runs (6 to 31 atoms): 14 to 628 s each on 4 vCPUs (AMD EPYC).", "PBE0-D3(BJ) relaxations and vibrations, in the DFT code (31 atoms): 390 s on 16 vCPUs (AMD EPYC).", "single points in four functionals, with PBE0's charges and bond orders, in the DFT code, 2 runs (31 atoms): 215 to 318 s each on 16 vCPUs (AMD EPYC).", "PBE0-D3(BJ) relaxations and vibrations, in the DFT code (25 atoms): 541 s on 8 vCPUs (AMD EPYC).", "single points in four functionals, with PBE0's charges and bond orders, in the DFT code (25 atoms): 251 s on 8 vCPUs (AMD EPYC).", "PBE0-D3(BJ) relaxations and vibrations, in the DFT code (6 atoms): 10 s on 4 vCPUs (AMD EPYC).", "single points in four functionals, with PBE0's charges and bond orders, in the DFT code (6 atoms): 17 s on 4 vCPUs (AMD EPYC).", "PBE0 single points without and with spin–orbit coupling, in the DFT code, 3 runs (25 to 31 atoms): 26 to 50 s each on 8 vCPUs (AMD EPYC).", "CCSD(T) in a triple-zeta basis, and MP2 in a quadruple-zeta one, in the DFT code, 3 runs (25 to 31 atoms): 29 to 59 s each on one H200.", "PBE0 single points without and with spin–orbit coupling, in the DFT code (6 atoms): 3 s on 4 vCPUs (AMD EPYC).", "CCSD(T) in a triple-zeta basis, and MP2 in a quadruple-zeta one, in the DFT code (6 atoms): 5 s on 4 vCPUs (AMD EPYC).", "search for the saddle point, with the learned potential OrbMol-v2 (31 atoms): 1,142 s on 4 vCPUs (AMD EPYC).", "PBE0-D3(BJ) saddle search and vibrations, in the DFT code (31 atoms): 295 s on 16 vCPUs (AMD EPYC)."]}